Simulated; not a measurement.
{"material": "amorphous SiO₂/largely crystalline HfO₂ with an oxide layer of 50% Gd and 50% Sc, at 3.6×10¹⁴ cations/cm²", "family": "thinner and thicker dipole layers between amorphous silica and largely crystalline hafnia", "design": {"dopant": "Gd", "codopant": "Sc", "share": 50, "cations": 4}, "added_cations_1e14_per_cm2": {"Gd": 1.81, "Sc": 1.81}, "method": "Learned potentials made this structure. NEP89 quenched the two films, and PET-MAD relaxed them, and then, with every mass set to 25 u, melted the middle of the stack at 5000 K, held it at 3200 K for 4.5 ps, cooled it to 1400 K in 9 ps and then to 100 K, and relaxed it. r²SCAN in VASP at 420 eV (PAW, Γ point, dipole correction) then relaxed it for up to 12 steps, towards 0.12 eV/Å. Atoms tagged 0 stayed where the potentials put them, and those tagged 2 moved as one body. A threshold shift is the vacuum step of a blank, which is the same stack with a layer of HfO₂, less this stack's. The learned potential is poor for open 4f shells, so it melted Y in place of Gd, and only the DFT relaxation tells the two apart. There Gd is trivalent, with its 4f electrons held in the core, so their levels are left out of the gap. Our DFT code has no PAW file of Eu, Gd or Yb with 4f in the core, so VASP calculated these cells. The undoped ones are our DFT code's. The blank's layer has as many cations as this one. What HSE06 adds to the blank is taken from a blank with eight. No cell was tested for whether bonds still join the silica to the hafnia.", "check_against_measurements": "At this dose the method failed its check. With La, Al and Y, mean shifts from the blank were 0.165 V off, where predicting no shift gives 0.166, though the three came out in the measured order. From the stack with no layer, which wasn't the check's zero, they were 0.05 V off. The measured values were interpolated or scaled from other doses, and the other elements and quantities are unchecked at this one. Measured with Gd alone, in other stacks: about −0.35 V from a cap of unknown dose, though +0.11 V without the gate's silicon overlayer (Caraveo-Frescas et al., Applied Physics Letters, 2012). Measured with Sc alone, in other stacks: −0.05 V for a whole film of its oxide, with fixed charge taken out (Adachi et al., ECS Transactions 11(4), 157, 2007).", "limits": "There is no silicon channel, gate metal or fixed charge, and the layer was put at the interface by hand. The potentials have no explicit long-range electrostatics. PET-MAD's energies favour large dipoles more than r²SCAN's do, so it probably exaggerates differences between layers. The slab's free faces can set its gap. The melt's height is fixed by an assumed volume for each oxide, which the added thickness mostly repeats.", "note": "This is one small glass. Its step scatters from glass to glass by 0.6 to 1.2 V, depending on the layer, so only the mean of many is a prediction. A state's shares are of its weight inside VASP's PAW spheres, and another division would give other shares.", "zero_of_the_shifts": "The blank only adds HfO₂ to HfO₂, which should shift nothing, yet its vacuum step lies 0.21 ± 0.05 V from that of the stack with no layer, for an unknown cause. So the zero of these shifts is unsure by about that much, and those from the blank were mostly more negative than the measured ones. This layer's mean shift is negative from the blank and positive from the stack with no layer, so the calculation doesn't show which way it moves a threshold.", "threshold_shift_of_all_cells_V": {"mean": -0.132, "standard_error": 0.083, "cells": 128, "mean_from_the_stack_with_no_layer": 0.081}, "r2SCAN": {"vacuum_step_hafnia_less_silica_eV": -2.608, "slab_gap_eV": 3.343, "highest_filled_state_shares": {"O": 0.98, "Si": 0.01, "Hf": 0.01, "Sc": 0.0, "Gd": 0.0}, "lowest_empty_state_shares": {"O": 0.13, "Si": 0.0, "Hf": 0.85, "Sc": 0.0, "Gd": 0.01}, "threshold_shift_V": 1.93, "largest_force_left_eV_per_angstrom": 0.233, "dopants": {"Gd": {"effective_coordination_number": 5.24, "oxygen_bond_angstrom": 2.323, "share_of_its_oxygens_on_Si": 0.36, "share_of_its_oxygens_on_Hf": 0.64}, "Sc": {"effective_coordination_number": 4.69, "oxygen_bond_angstrom": 2.083, "share_of_its_oxygens_on_Si": 0.25, "share_of_its_oxygens_on_Hf": 0.83}}, "Si_O_Si_bridges": 43, "oxygens_on_one_Si": 10, "O_O_bonds": 0}, "structure_from_the_learned_potentials": {"cell_angstrom": [10.5, 10.5, 28.0], "elements": "O Si O Si O O O O O O Si O Si O O O O Si O Si O O O Si O O Si O O O O Si Si Si O O Si O Si O O O O O O O Si Si Si O Si O Si Si O Si O O O O Si O Si Si O O O O O O Si O O Hf O O O O O O O Hf O O Hf O O Hf Hf Hf Hf O O O O O Hf O O O O O Hf O Hf Hf Hf O Hf O Hf Hf O O O Hf O Hf Hf O O O O Hf O O O O O O Hf O O Hf O O Hf O O Hf Hf O O O Sc O O O O O Sc Gd Gd O", "tags": "1000110001011011010110111001100111110001110011100010011110000100000001001121121222111222111222112121122121211221121121122122122221122211211222111111111111", "positions_angstrom": [[1.368, 2.943, 10.602], [8.499, 0.38, 6.592], [6.005, 5.307, 8.184], [9.253, 5.872, 7.127], [9.014, 2.72, 11.055], [7.094, 3.629, 9.836], [2.183, 1.842, 8.373], [8.112, 10.235, 8.035], [0.698, 2.908, 6.452], [6.171, 9.02, 9.486], [9.8, 2.844, 7.299], [9.558, 5.355, 10.531], [0.975, 1.823, 9.495], [5.594, 0.103, 7.566], [2.681, 2.956, 12.982], [6.258, 8.901, 12.065], [1.512, 9.627, 8.041], [6.269, 7.971, 10.73], [10.091, 1.973, 8.636], [9.048, 6.822, 10.056], [4.596, 4.22, 10.137], [7.318, 10.379, 5.58], [6.949, 1.028, 9.849], [4.625, 5.331, 11.355], [6.587, 2.151, 12.051], [7.854, 5.862, 6.295], [1.434, 7.113, 6.278], [0.695, 9.61, 12.5], [2.622, 8.112, 10.029], [1.994, 0.681, 6.012], [9.397, 4.352, 7.666], [0.048, 8.133, 12.422], [10.439, 0.374, 11.854], [1.298, 2.989, 12.234], [9.811, 8.021, 13.903], [5.16, 6.796, 10.803], [5.011, 2.874, 6.377], [5.503, 6.865, 6.077], [4.252, 7.87, 6.085], [7.54, 7.031, 10.497], [1.239, 7.094, 12.262], [0.628, 0.522, 10.393], [9.069, 6.907, 8.39], [4.816, 9.271, 5.369], [9.775, 7.966, 10.981], [3.072, 5.754, 11.492], [9.306, 4.242, 11.681], [2.5, 8.381, 8.433], [2.096, 2.129, 6.768], [8.59, 2.023, 6.57], [2.655, 7.327, 11.499], [5.71, 4.23, 5.796], [5.738, 3.947, 9.06], [10.278, 8.741, 15.318], [8.071, 4.53, 12.643], [7.462, 2.316, 10.687], [0.167, 4.115, 12.6], [1.685, 7.072, 7.897], [0.053, 6.23, 6.159], [9.991, 10.393, 6.286], [1.025, 9.971, 6.511], [5.36, 4.743, 12.655], [6.66, 10.376, 8.747], [6.28, 5.552, 6.583], [3.852, 8.416, 7.551], [5.303, 1.534, 5.495], [3.381, 3.003, 6.343], [5.571, 2.79, 7.922], [1.128, 8.597, 5.683], [8.857, 0.159, 12.023], [5.718, 0.02, 5.942], [2.946, 6.941, 5.592], [1.098, 10.49, 18.918], [7.644, 9.531, 16.25], [6.423, 9.301, 20.811], [6.384, 5.56, 16.867], [1.568, 7.588, 17.843], [6.42, 4.054, 20.813], [9.538, 10.254, 15.524], [8.173, 3.728, 22.624], [8.172, 8.98, 22.624], [4.67, 5.169, 21.106], [3.02, 0.271, 16.684], [8.237, 5.799, 18.762], [10.091, 1.286, 18.583], [9.921, 9.302, 20.808], [1.179, 1.286, 22.571], [8.171, 10.417, 21.098], [6.679, 3.517, 13.651], [2.898, 1.148, 18.479], [8.199, 4.352, 17.068], [9.924, 1.328, 20.617], [4.673, 1.286, 22.57], [2.919, 4.055, 20.813], [7.066, 8.376, 17.743], [8.231, 0.471, 18.899], [4.673, 10.416, 21.099], [6.766, 3.193, 17.914], [1.17, 3.726, 22.631], [9.545, 8.013, 16.628], [4.745, 5.264, 18.991], [6.422, 6.578, 20.621], [2.921, 7.832, 22.203], [10.09, 5.262, 16.899], [2.921, 2.579, 22.198], [4.868, 8.946, 13.683], [9.922, 2.582, 22.199], [5.053, 3.293, 15.197], [2.928, 6.214, 18.535], [1.167, 8.979, 22.625], [1.172, 5.167, 21.106], [10.158, 6.711, 18.217], [4.645, 0.117, 19.038], [2.924, 1.332, 20.611], [1.322, 2.495, 18.516], [4.951, 4.082, 17.019], [4.667, 3.726, 22.627], [6.205, 6.825, 18.436], [2.908, 8.782, 16.652], [9.925, 4.051, 20.812], [8.164, 1.289, 22.568], [4.357, 2.44, 18.003], [1.178, 6.539, 22.575], [1.17, 10.418, 21.098], [4.644, 0.355, 13.746], [2.926, 6.582, 20.619], [2.92, 9.307, 20.816], [9.921, 6.578, 20.621], [8.173, 6.538, 22.577], [1.083, 5.352, 18.998], [6.246, 1.308, 18.448], [6.42, 1.329, 20.612], [4.673, 8.976, 22.624], [6.422, 7.83, 22.203], [8.069, 3.957, 15.194], [4.259, 7.658, 18.033], [9.922, 7.834, 22.2], [3.005, 4.829, 17.022], [4.161, 8.181, 15.36], [6.42, 2.581, 22.196], [8.174, 5.168, 21.104], [4.672, 6.536, 22.581], [0.434, 1.632, 12.821], [6.533, 0.523, 16.727], [7.131, 0.259, 12.945], [1.308, 2.62, 15.567], [9.486, 2.622, 17.183], [6.844, 9.215, 14.531], [3.53, 8.261, 12.46], [7.656, 1.654, 14.235], [1.124, 3.842, 17.057], [3.347, 1.878, 14.664], [9.666, 2.096, 14.856], [1.358, 8.831, 15.423]]}, "structure_after_r2SCAN": {"cell_angstrom": [10.5, 10.5, 28.0], "elements": "O Si O Si O O O O O O Si O Si O O O O Si O Si O O O Si O O Si O O O O Si Si Si O O Si O Si O O O O O O O Si Si Si O Si O Si Si O Si O O O O Si O Si Si O O O O O O Si O O Hf O O O O O O O Hf O O Hf O O Hf Hf Hf Hf O O O O O Hf O O O O O Hf O Hf Hf Hf O Hf O Hf Hf O O O Hf O Hf Hf O O O O Hf O O O O O O Hf O O Hf O O Hf O O Hf Hf O O O Sc O O O O O Sc Gd Gd O", "tags": "1000110001011011010110111001100111110001110011100010011110000100000001001121121222111222111222112121122121211221121121122122122221122211211222111111111111", "positions_angstrom": [[1.334, 3.01, 10.543], [8.499, 0.38, 6.592], [6.005, 5.307, 8.184], [9.253, 5.872, 7.127], [9.037, 2.734, 11.024], [7.128, 3.638, 9.784], [2.183, 1.842, 8.373], [8.112, 10.235, 8.035], [0.698, 2.908, 6.452], [6.203, 9.002, 9.468], [9.8, 2.844, 7.299], [9.657, 5.372, 10.494], [0.981, 1.84, 9.469], [5.594, 0.103, 7.566], [2.762, 3.045, 12.847], [6.313, 8.836, 12.031], [1.512, 9.627, 8.041], [6.285, 7.924, 10.679], [10.091, 1.973, 8.636], [9.05, 6.812, 10.038], [4.599, 4.197, 10.141], [7.318, 10.379, 5.58], [6.949, 1.009, 9.878], [4.594, 5.353, 11.308], [6.586, 2.246, 11.999], [7.854, 5.862, 6.295], [1.434, 7.113, 6.278], [0.736, 9.609, 12.426], [2.6, 8.134, 10.033], [1.994, 0.681, 6.012], [9.397, 4.352, 7.666], [0.033, 8.156, 12.392], [10.486, 0.39, 11.816], [1.347, 3.024, 12.166], [9.82, 8.134, 13.889], [5.122, 6.804, 10.728], [5.011, 2.874, 6.377], [5.503, 6.865, 6.077], [4.252, 7.87, 6.085], [7.524, 6.934, 10.462], [1.207, 7.094, 12.243], [0.677, 0.537, 10.364], [9.069, 6.907, 8.39], [4.816, 9.271, 5.369], [9.712, 7.979, 10.988], [3.036, 5.756, 11.44], [9.338, 4.26, 11.617], [2.5, 8.381, 8.433], [2.096, 2.129, 6.768], [8.59, 2.023, 6.57], [2.631, 7.333, 11.482], [5.71, 4.23, 5.796], [5.738, 3.947, 9.06], [10.336, 8.95, 15.23], [8.083, 4.607, 12.522], [7.484, 2.336, 10.643], [0.146, 4.064, 12.625], [1.685, 7.072, 7.897], [0.053, 6.23, 6.159], [9.991, 10.393, 6.286], [1.025, 9.971, 6.511], [5.361, 4.836, 12.619], [6.66, 10.376, 8.747], [6.28, 5.552, 6.583], [3.852, 8.416, 7.551], [5.303, 1.534, 5.495], [3.381, 3.003, 6.343], [5.571, 2.79, 7.922], [1.128, 8.597, 5.683], [8.905, 0.234, 12.025], [5.718, 0.02, 5.942], [2.946, 6.941, 5.592], [1.199, 10.704, 18.709], [7.711, 9.774, 16.142], [6.511, 9.536, 20.58], [6.467, 5.779, 16.671], [1.656, 7.761, 17.657], [6.508, 4.29, 20.581], [9.604, 10.466, 15.421], [8.261, 3.964, 22.392], [8.261, 9.215, 22.392], [4.759, 5.404, 20.874], [3.111, 0.457, 16.512], [8.323, 5.974, 18.599], [10.191, 1.492, 18.35], [10.009, 9.538, 20.576], [1.267, 1.521, 22.339], [8.259, 10.652, 20.866], [6.706, 3.627, 13.555], [2.987, 1.378, 18.269], [8.276, 4.578, 16.882], [10.013, 1.563, 20.385], [4.761, 1.521, 22.339], [3.007, 4.291, 20.582], [7.152, 8.587, 17.604], [8.317, 0.692, 18.665], [4.761, 10.651, 20.867], [6.84, 3.411, 17.712], [1.258, 3.961, 22.399], [9.639, 8.253, 16.572], [4.83, 5.464, 18.785], [6.51, 6.814, 20.39], [3.009, 8.067, 21.971], [10.145, 5.499, 16.697], [3.009, 2.814, 21.966], [4.93, 8.966, 13.574], [10.01, 2.817, 21.967], [5.146, 3.424, 15.071], [3.01, 6.396, 18.323], [1.255, 9.214, 22.393], [1.26, 5.402, 20.874], [10.233, 6.908, 18.044], [4.719, 0.351, 18.834], [3.012, 1.568, 20.379], [1.401, 2.696, 18.32], [5.04, 4.296, 16.837], [4.756, 3.962, 22.395], [6.268, 7.036, 18.23], [2.965, 8.97, 16.517], [10.013, 4.286, 20.58], [8.253, 1.524, 22.336], [4.438, 2.656, 17.804], [1.266, 6.774, 22.343], [1.258, 10.654, 20.866], [4.757, 0.388, 13.557], [3.014, 6.817, 20.387], [3.008, 9.542, 20.584], [10.009, 6.813, 20.389], [8.262, 6.773, 22.345], [1.175, 5.549, 18.793], [6.311, 1.546, 18.241], [6.508, 1.564, 20.38], [4.761, 9.211, 22.392], [6.511, 8.065, 21.971], [8.118, 4.11, 15.041], [4.341, 7.857, 17.892], [10.01, 8.07, 21.968], [3.103, 5.023, 16.83], [4.193, 8.282, 15.264], [6.508, 2.816, 21.964], [8.262, 5.403, 20.872], [4.76, 6.771, 22.349], [0.562, 1.633, 12.758], [6.515, 0.718, 16.546], [7.115, 0.346, 12.892], [1.404, 2.776, 15.423], [9.575, 2.884, 17.026], [6.878, 9.342, 14.485], [3.538, 8.233, 12.452], [7.67, 1.769, 14.154], [1.186, 4.062, 16.852], [3.477, 1.954, 14.538], [9.72, 2.328, 14.646], [1.419, 9.063, 15.297]]}, "run_times": ["melt and quench of 2 cells with the learned potential PET-MAD, 64 runs (154 atoms): 2,725 to 5,747 s each on 4 vCPUs (AMD EPYC, Intel Xeon).", "r²SCAN relaxation in VASP, 128 runs (154 atoms): 889 to 4,118 s each on 16 vCPUs (AMD EPYC, Intel Xeon).", "HSE06 single point in VASP, 4 runs (154 atoms): 1,072 to 1,148 s each on 16 vCPUs (AMD EPYC, Intel Xeon)."]}